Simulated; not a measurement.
{"formula": "Ba2RhPtN", "space_group": "P4/mmm", "property": "relaxed structure and formation energy", "method": {"name": "r²SCAN+rVV10", "program": "our DFT code"}, "notes": ["A learned potential took the relaxation's first steps, and DFT finished it. No distortion of lower symmetry was looked for, except any that an order of spins or orbitals brings, so the crystal may be unstable against one.", "The values with spin–orbit coupling rest on a further run, with no atom moved and the spins started along c. All the others leave it out. In our tests on six compounds, our DFT code and VASP differed by 0.01 eV per atom on average in the coupling's effect on the formation energy.", "The hull is built from a list of measured and predicted phases of these elements, in the same method. Most of those were relaxed by a learned potential and then loosely by DFT, which in a few left the potential's cell as it was.", "In our tests the cohesive energies of 22 transition metals missed by 0.4 eV per atom on average, and a compound carries its elements' errors in proportion.", "The formation energy is relative to bcc Ba, fcc Rh, fcc Pt and N₂ molecules.", "Our list of phases has no other structure of this formula, so none was compared."], "caution": "Some of these results are doubtful; see the notes after them.", "structure": {"cell": {"a": 5.644, "c": 3.742}, "sites": [["Ba", "2e", 0, 0.5, 0.5], ["Rh", "1a", 0, 0, 0], ["Pt", "1c", 0.5, 0.5, 0], ["N", "1b", 0, 0, 0.5]], "relaxed_in": "r²SCAN+rVV10", "before_relaxation": {"source": "a calculated one from the Alexandria database", "space_group": "P4/mmm", "cell": {"a": 5.754, "c": 3.799}, "sites": [["Ba", "2e", 0, 0.5, 0.5], ["Rh", "1a", 0, 0, 0], ["Pt", "1c", 0.5, 0.5, 0], ["N", "1b", 0, 0, 0.5]]}}, "values": {"formation_energy_eV_per_atom": -0.653, "energy_above_hull_meV_per_atom": 68, "cohesive_energy_eV_per_atom": 4.89, "band_gap_eV": 0.0, "states_at_fermi_level_per_eV_per_atom": 0.07, "unenhanced_sommerfeld_coefficient_mJ_per_K2_per_mol_of_atoms": 0.16, "density_g_per_cm3": 8.17, "volume_Å3_per_atom": 23.84, "magnetic_order": "antiferromagnetic", "kind_of_order_is_decided_in_this_method": true, "net_moment_μB_per_formula_unit": 0.0, "formation_energy_with_spin_orbit_eV_per_atom": -0.619, "band_gap_with_spin_orbit_eV": 0.0, "states_at_fermi_level_with_spin_orbit_per_eV_per_atom": 0.12, "dimensions_of_bonding": 3, "is_polar": false, "nearest_neighbours_Å": {"Rh–N": 1.87, "Ba–N": 2.82, "Ba–Pt": 3.39}, "neighbours": {"Ba": "2 N at 2.82 Å (180° apart), 4 Rh at 3.39 Å and 4 Pt at 3.39 Å", "Rh": "2 N at 1.87 Å (180° apart) and 8 Ba at 3.39 Å", "Pt": "8 Ba at 3.39 Å", "N": "2 Rh at 1.87 Å (180° apart) and 4 Ba at 2.82 Å [NRh₂Ba₄ octahedron]"}, "shortest_distances_of_other_pairs_Å": {"Ba–Ba": 3.74, "Rh–Rh": 3.74, "Pt–Pt": 3.74, "Rh–Pt": 3.99}, "lowest_mixture_of_other_formulas": [{"formula": "BaRhN", "space_group": "P4/mmm", "share_of_atoms": 0.6, "formation_energy_eV_per_atom": -0.634, "structure_is_from": "our own calculations"}, {"formula": "BaPt", "space_group": "P6_3/mmc", "share_of_atoms": 0.4, "formation_energy_eV_per_atom": -0.852, "structure_is_from": "the Materials Project"}], "energy_above_that_mixture_meV_per_atom": 68}, "notes_on_the_results": {"notes": ["The states at the Fermi level are averaged over about 0.1 eV. Its bands overlap so little that this average may be what gives it most of them, so they and the Sommerfeld coefficient are only rough.", "Only some starts reach its moments, and DFT often gives such a metal moments that the real one lacks, so this one's may not be real.", "Any gap is under 0.05 eV, as the valence and conduction bands touch or nearly do. They are at most 0.01 eV apart.", "With spin–orbit coupling it has no gap, as the valence and conduction bands overlap by at least 0.03 eV. Without it there is none, as they touch.", "Its bands, in r²SCAN+rVV10, touch or overlap only slightly, and that functional can close a real gap."], "on_the_method": {"known_error": "On compounds with a large volume per atom in our tests, it missed measured formation enthalpies by 0.06 eV per atom and volumes by 1.7% on average. Its competing phases and elements may have used any of our builds. Put on one zero, their energies agreed within 0.13 meV per atom in nine of ten, but about one magnetic run in fifty ended in another state."}}, "run_times": {"relaxation_and_ground_state": ["The learned potential PET-MAD, first guess at the structure, which DFT may not use (5 atoms): 13 s on 4 vCPUs (AMD EPYC).", "Our DFT code, r²SCAN+rVV10 single point, 15 runs: from 6 s (5 atoms, 320 k-points, spin-polarised, light settings) to 27 s (5 atoms, 1,024 k-points, spin-polarised) on 4 vCPUs (AMD EPYC), summing to 3.3 min.", "Our DFT code, r²SCAN+rVV10 single point, 3 runs (10 atoms, spin-polarised): from 7 s (160 k-points, light settings) to 20 s (192 k-points, light settings) on 16 vCPUs, summing to 42 s.", "Our DFT code, r²SCAN+rVV10 relaxation, 2 runs (5 atoms, 300 k-points, spin-polarised, 5 steps): 10 s each on 16 vCPUs (AMD EPYC).", "Our DFT code, r²SCAN+rVV10 single point with band energies, 2 runs (10 atoms, 512 k-points, spin-polarised): 13 s (bands at 16 k-points) and 27 s (bands at 172 k-points) on 16 vCPUs (AMD EPYC).", "Our DFT code, r²SCAN+rVV10 single point with density of states, 2 runs (10 atoms, 105 k-points, 840-point k-mesh for the density of states, spin-polarised): 24 to 26 s each on 16 vCPUs (AMD EPYC).", "Our DFT code, r²SCAN+rVV10+SOC single point with density of states (10 atoms, 105 k-points, 840-point k-mesh for the density of states): 2.9 min on 16 vCPUs (AMD EPYC).", "Our DFT code, r²SCAN+rVV10+SOC single point with band energies (10 atoms, 105 k-points, bands at 11 k-points): 19 s on 16 vCPUs (AMD EPYC).", "Together these used 1.8 vCPU-hours."]}}